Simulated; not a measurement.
{"title": "On fluorinated monoclinic ZrO₂(-111), with 18.0 F per nm², one Zr atom takes 2 CH₃ in exchange for the surface's halide", "sort": "ligand exchange", "process": "A model of a step in thermal atomic layer etching. Materials and reagents are varied systematically, so this pair needn't be a known or workable etch.", "surface": "fluorinated monoclinic ZrO₂(-111), with 18.0 F per nm². The reacting atom is one of the top Zr atoms, chosen for its bonds to F. As prepared it has 5 F and 3 O as neighbours, of which 1 F is terminal. But the starting surface here is a rebuilt form that a search found, 0.85 eV below the prepared one in r²SCAN+rVV10, in which the Zr atom has already come out onto the surface, 6.4 Å from its site, and has 6 F as neighbours. An O and an F have also traded sites 8 Å from that atom, which gives 0.2 eV of that gain.", "notation": "Each energy is that of its equation's right side less the left, so it's negative where energy is released. What isn't in square brackets is a gas.", "series": [{"series": "On fluorides and fluorinated surfaces, a metal atom takes 2 CH₃ in exchange for the surface's halide", "what_changes": "the surface", "here": "fluorinated monoclinic ZrO₂(-111), with 18.0 F per nm²"}, {"series": "On fluorinated monoclinic ZrO₂(-111), with 18.0 F per nm², one Zr atom takes 2 of an anionic ligand in exchange for the surface's halide", "what_changes": "the ligand", "here": "CH₃"}, {"series": "On fluorinated monoclinic ZrO₂(-111), with 18.0 F per nm², one Zr atom takes one CH₃ after another", "what_changes": "their number", "here": 2}], "method": {"slab": "The slab was cut from the bulk crystal, with 3 trilayers, of which the lowest is held. Some of the top layer's O were each exchanged for two F, at places that were sought with the learned potential PET-MAD and ranked in r²SCAN+rVV10. That layer is an oxyfluoride, with about a quarter of the F below the surface. Its back has the same ending, which is held too. For this record DFT relaxed all but the 48 held atoms of the slab's 132 (Zr₃₆O₄₈F₄₈), in a periodic cell of 11.97 by 12.18 Å at 114° (1.33 nm²) that is 30 Å high.", "dft": "Plane-wave PAW DFT in our DFT code, with a cutoff of 570 eV (around which the plane waves fade out), the Γ point alone, Gaussian smearing of 0.02 eV and a dipole correction. Each gas is one molecule in a box, at the same cutoff. Structures were converged on r²SCAN+rVV10's own forces, to 0.03 eV/Å unless a doubt says otherwise, by our optimiser, in which a learned potential only chooses the next point. Each energy is then a single point with a search for lower electronic states, magnetic ones included. The values in HSE06-D3(BJ), rev-vdW-DF2, RPBE and ωB97M-V are such single points on r²SCAN+rVV10's structures, and not those methods' own minima or saddles. RPBE has no dispersion term, so can put a state that dispersion binds, as it does a large adsorbed molecule, far too high.", "search": "Each changed surface was searched with the potential PET-MAD-S 1.6, learned from r²SCAN without spin, with D3(BJ) added, in 432 to 768 relaxations from random starts, short hot dynamics, ligands placed anew and hops of anions. Only forms in which every ligand is whole and bonded to the reacting atom, and no other metal atom has moved by over 1.6 Å, were counted. Those counts include a deeper search, from new starts and with more moves of anions, for the starting surface, the surface with 1 CH₃ on its Zr atom and 1 F fewer, the surface with 2 CH₃ on its Zr atom and 2 F fewer and the surface without its Zr atom and 4 F. The prepared surface stays the start unless DFT puts another form over 0.1 eV lower. A further search began from a form of the state before that DFT had relaxed. The vacancy was also searched without the limit on moves, which found nothing over 0.1 eV below the given form. More starts were then made from these states' forms and their relatives' (with other ligands, or more or fewer, on this slab or a like one), and most were first relaxed and ranked with a second learned potential. Such a start led DFT to the given form of [the starting surface], [the surface with 1 CH₃ on its Zr atom and 1 F fewer], [the surface with 2 CH₃ on its Zr atom and 2 F fewer] and [the surface without its Zr atom and 4 F]. This record's counts and times leave out that ranking, and the starts that weren't kept. Molecules' shapes and spins were searched with the learned potential OrbMol-v2. DFT relaxed the lowest one or few of each, and its own lowest is given. A lower form may exist."}, "known_errors": ["This sort missed our check against the temperatures at which chlorosilanes and TiCl₄ begin to etch fluoride powders, which tests only an order. Over 17 cases, the energy of an atom's whole removal from one flat face in r²SCAN+rVV10 put 28 of 38 like pairs (74%) in the measured order, where the mark was 75% and chance gives 50%. Those cases rest on seven slabs, and no other ligand or sort of surface was tested.", "A search with twice the effort and another seed led DFT to a form of one of the changed surfaces over 0.1 eV lower in 11 of 46 repeated cases (by up to 1.33 eV). Those repeats were made without any deeper search. On halides, slabs with 1.5 to 2.1 times the atoms changed 12 cases' energies by 0.076 eV on average (2.1% of their mean size), and by at most 0.22. VASP, on the same structures and where it found the same total moments, changed 26 cases' energies by 0.035 eV on average (1.3% of their mean size), and by at most 0.18. A finer k-mesh changed 24 cases' energies by 0.007 eV on average (0.2% of their mean size), and by at most 0.08.", "With two or more ligands on the atom, one search alone can miss a far lower form. ", "Molecules and crystals passed our check of the changes between like cases, against measured or tabulated enthalpies, which include the vibrations that these energies lack. r²SCAN+rVV10's mean errors, with their shares of the enthalpies' mean size, were 0.17 eV (5%) for 19 sublimations of halides, 0.10 eV (9%) for 13 gaseous dimers and adducts, 0.31 eV (33%) for 9 gas reactions that each exchange two to four F for Cl (half of it from InF₃ alone) and 0.33 eV (35%) for 4 reactions that form gaseous acetylacetonates. In the first two groups its values mostly lie above the enthalpies. On r²SCAN+rVV10's structures the four shares were 4, 8, 50 and 52% in HSE06-D3(BJ); 11, 10, 39 and 46% in rev-vdW-DF2; 43, 42, 41 and 53% in RPBE; 4, 5, 35 and 24% in ωB97M-V.", "Energies are electronic ones, extrapolated to no smearing, with no zero-point, thermal or entropy terms and no spin–orbit coupling. They hold for this slab and coverage, and the slab's size wasn't varied for this case.", "These are differences between minima. No barrier was calculated, nor any decomposition of the ligands, and each gas is the one written molecule, though some would condense or form larger ones."], "doubts": ["Some of these results are doubtful; see the notes after them."], "values": [{"quantity": "energy to take up the last ligand from its acid", "definition": "[the surface with 1 CH₃ on its Zr atom and 1 F fewer] + CH₄ → [the surface with 2 CH₃ on its Zr atom and 2 F fewer] + HF", "eV": {"r²SCAN+rVV10": 2.47, "HSE06-D3(BJ)": 2.31, "rev-vdW-DF2": 2.42, "RPBE": 2.48, "ωB97M-V": 2.39}, "agreement": "The 4 methods with dispersion agree on the sign, and span 0.16 eV, or 6% of r²SCAN+rVV10's value. RPBE, without dispersion, has the same sign as r²SCAN+rVV10."}, {"quantity": "energy for the atom to leave with its ligands", "definition": "[the surface with 2 CH₃ on its Zr atom and 2 F fewer] → [the surface without its Zr atom and 4 F] + ZrF₂(CH₃)₂", "eV": {"r²SCAN+rVV10": 2.65, "HSE06-D3(BJ)": 2.45, "rev-vdW-DF2": 1.89, "RPBE": -0.2, "ωB97M-V": 2.76}, "agreement": "The 4 methods with dispersion agree on the sign, and span 0.87 eV, or 33% of r²SCAN+rVV10's value. RPBE, without dispersion, has the opposite sign to r²SCAN+rVV10."}, {"quantity": "energy for the atom to leave as its plain halide", "definition": "[the starting surface] → [the surface without its Zr atom and 4 F] + ZrF₄", "eV": {"r²SCAN+rVV10": 2.66, "HSE06-D3(BJ)": 2.46, "rev-vdW-DF2": 2.09, "RPBE": 0.89, "ωB97M-V": 2.71}, "agreement": "The 4 methods with dispersion agree on the sign, and span 0.62 eV, or 23% of r²SCAN+rVV10's value. RPBE, without dispersion, has the same sign as r²SCAN+rVV10."}, {"quantity": "energy of the whole removal from this site", "definition": "[the starting surface] + 2 CH₄ → [the surface without its Zr atom and 4 F] + ZrF₂(CH₃)₂ + 2 HF", "eV": {"r²SCAN+rVV10": 7.53, "HSE06-D3(BJ)": 7.09, "rev-vdW-DF2": 6.87, "RPBE": 5.64, "ωB97M-V": 7.47}, "agreement": "The 4 methods with dispersion agree on the sign, and span 0.66 eV, or 9% of r²SCAN+rVV10's value. RPBE, without dispersion, has the same sign as r²SCAN+rVV10."}], "notes": ["In the search for the surface with 1 CH₃ on its Zr atom and 1 F fewer, the learned potential met a form 0.11 eV below the given one, in which a ligand broke up or bonded to another atom than a metal's, and which DFT didn't calculate. That potential is unreliable where electrons pass to such a metal: it put a hydride on ZrF₄ 2.2 eV lower with its H moved to an F, which in r²SCAN+rVV10 is 2.7 eV higher.", "With 1 CH₃, 1 of the surface's own O has changed site. That state's energy includes this, on which the methods can differ much.", "With 1 CH₃, the Zr atom has moved 6.4 Å from its place in the rebuilt surface.", "In the search for the surface with 2 CH₃ on its Zr atom and 2 F fewer, the learned potential met a form 1.74 eV below the given one, in which a ligand broke up or bonded to another atom than a metal's, and which DFT didn't calculate. That potential is unreliable where electrons pass to such a metal: it put a hydride on ZrF₄ 2.2 eV lower with its H moved to an F, which in r²SCAN+rVV10 is 2.7 eV higher.", "With 2 CH₃, a form with a ligand on a neighbouring atom may lie lower.", "With 2 CH₃, 1 of the surface's own O has changed site. That state's energy includes this, on which the methods can differ much.", "With 2 CH₃, the Zr atom has moved 6.4 Å from its place in the rebuilt surface."], "states": {"about": "All of these are r²SCAN+rVV10's, unless a key names another method. An atom's number is its place in the cell, and a bonded neighbour is any atom within about 1.3 times the sum of the covalent radii. A slab's gap and edges are those of the whole thin slab at its k-points, surface states and underside included, so they aren't the material's own. Where a molecule has no bound empty level, its LUMO is a state of its box. The dipole is the whole cell's, and is positive where its positive end is on top. Numbers differ from state to state. Positions are those of the reacting atom, its ligands and their bonded neighbours, or of the atoms around a vacancy, with the vacuum along +z.", "each": [{"state": "the starting surface", "formula": "Zr₃₆O₄₈F₄₈", "other_starts_relaxed_by_dft_lie_higher_by_eV": [0.19, 0.33, 0.33, 0.37, 0.37, 0.43, 0.43, 0.85], "bonded_neighbours_Å": {"Zr112": "F128 1.89, F131 1.89, F95 1.90, F124 2.22, F130 2.22, F127 2.24"}, "bonds_that_tie_it_to_the_surface_Å": {"Zr112": [2.22, 2.22, 2.24]}, "bader_charges_e": {"Zr112": 2.82}, "gap_eV": {"r²SCAN+rVV10": 4.6, "HSE06-D3(BJ)": 5.74}, "band_edges_from_the_vacuum_eV": {"r²SCAN+rVV10": {"highest_filled": -9.79, "lowest_empty": -5.18}, "HSE06-D3(BJ)": {"highest_filled": -10.65, "lowest_empty": -4.91}}, "dipole_e_Å": -0.2, "positions_Å": "F95 0.27 -3.77 18.82; Zr112 -0.48 -2.16 18.16; F124 -1.20 -0.70 16.65; F127 0.88 -2.41 16.40; F128 -1.99 -1.82 19.26; F130 -1.85 -3.40 16.92; F131 0.73 -0.84 18.77"}, {"state": "the surface with 1 CH₃ on its Zr atom and 1 F fewer", "formula": "Zr₃₆CH₃O₄₈F₄₇", "other_starts_relaxed_by_dft_lie_higher_by_eV": [0.14, 0.24, 0.28, 0.28, 0.33, 0.82, 0.82], "bonded_neighbours_Å": {"Zr112": "F101 1.88, F131 2.13, F128 2.13, F125 2.20, F121 2.23, C132 2.19, O109 2.65"}, "bonds_that_tie_it_to_the_surface_Å": {"Zr112": [2.13, 2.13, 2.2, 2.23, 2.65]}, "ligands'_bonds_to_metal_atoms_Å": ["CH₃: C132–Zr112 2.19"], "rise_from_its_starting_place_Å": -0.68, "bader_charges_e": {"Zr112": 2.63, "C132": -0.47, "sum over the ligands": -0.43}, "gap_eV": {"r²SCAN+rVV10": 2.39, "HSE06-D3(BJ)": 3.32}, "dipole_e_Å": -0.07}, {"state": "the surface with 2 CH₃ on its Zr atom and 2 F fewer", "formula": "Zr₃₆C₂H₆O₄₈F₄₆", "other_starts_relaxed_by_dft_lie_higher_by_eV": [0.45, 0.45, 0.62, 0.65, 0.93, 1.13, 1.33, 1.33, 1.34], "bonded_neighbours_Å": {"Zr111": "F127 2.13, F130 2.14, F124 2.22, F120 2.26, C131 2.20, C135 2.20, O108 2.63"}, "bonds_that_tie_it_to_the_surface_Å": {"Zr111": [2.13, 2.14, 2.22, 2.26, 2.63]}, "ligands'_bonds_to_metal_atoms_Å": ["CH₃: C131–Zr111 2.20", "CH₃: C135–Zr111 2.20"], "rise_from_its_starting_place_Å": -0.7, "bader_charges_e": {"Zr111": 2.49, "C131": -0.49, "C135": -0.47, "sum over the ligands": -0.93}, "gap_eV": {"r²SCAN+rVV10": 2.15, "HSE06-D3(BJ)": 3.06}, "band_edges_from_the_vacuum_eV": {"r²SCAN+rVV10": {"highest_filled": -6.92, "lowest_empty": -4.78}, "HSE06-D3(BJ)": {"highest_filled": -7.59, "lowest_empty": -4.52}}, "dipole_e_Å": 0.06, "positions_Å": "O108 5.76 1.47 14.91; Zr111 6.35 1.66 17.46; F120 7.69 3.08 16.33; F124 4.92 3.19 16.72; F127 7.87 0.72 16.31; F130 4.64 0.45 17.05; C131 6.74 0.16 19.01; H132 6.01 0.19 19.83; H133 7.74 0.29 19.44; H134 6.69 -0.84 18.56; C135 6.59 3.17 19.04; H136 7.51 3.02 19.61; H137 6.59 4.18 18.62; H138 5.75 3.09 19.74"}, {"state": "CH₄", "formula": "CH₄", "bonded_neighbours_Å": {"H1": "C2 1.09"}, "bader_charges_e": {"H1": -0.01, "C2": 0.02}}, {"state": "HF", "formula": "HF", "bonded_neighbours_Å": {"H1": "F2 0.92"}, "bader_charges_e": {"H1": 0.72, "F2": -0.72}}, {"state": "the surface without its Zr atom and 4 F", "formula": "Zr₃₅O₄₈F₄₄", "other_starts_relaxed_by_dft_lie_higher_by_eV": [0.06, 0.09, 0.1, 0.12, 0.15, 1.17, 1.21, 1.3, 1.33, 1.37], "bonded_neighbours_Å": {"F123": "Zr105 1.89", "F126": "Zr111 1.89", "F121": "Zr102 1.89", "Zr105": "F123 1.89, F99 2.23, O92 2.12, O109 2.15, O89 2.19, O86 2.23, O79 2.25", "F124": "Zr106 1.90", "Zr112": "F127 1.88, F117 2.12, F100 2.24, F114 2.41, O85 2.06, O109 2.15, O89 2.16", "Zr106": "F124 1.90, F119 2.19, O88 2.11, O108 2.13, O85 2.16, O91 2.25, O80 2.30"}, "gap_eV": {"r²SCAN+rVV10": 4.55, "HSE06-D3(BJ)": 5.69}, "dipole_e_Å": 0.01, "positions_Å": "Zr105 8.45 9.46 14.56; Zr106 14.61 13.20 14.60; Zr112 11.37 10.92 15.24; F121 5.50 10.90 16.69; F123 8.24 9.57 16.44; F124 14.81 12.93 16.47; F126 4.81 7.33 17.01"}, {"state": "ZrF₂(CH₃)₂", "formula": "ZrC₂H₆F₂", "bonded_neighbours_Å": {"Zr1": "F3 1.91, F2 1.91, C4 2.21, C8 2.21"}, "bader_charges_e": {"Zr1": 2.47, "F2": -0.7, "F3": -0.7, "C4": -0.53, "C8": -0.53}, "homo_lumo_gap_eV": {"r²SCAN+rVV10": 4.85, "HSE06-D3(BJ)": 5.86}, "positions_Å": "Zr1 8.33 8.70 8.25; F2 7.22 9.67 7.05; F3 9.02 9.70 9.71; C4 10.02 7.83 7.11; H5 10.71 8.59 6.74; H6 10.60 7.15 7.75; H7 9.66 7.26 6.25; C8 7.19 6.97 9.04; H9 7.81 6.39 9.74; H10 6.28 7.27 9.57; H11 6.90 6.30 8.23"}, {"state": "ZrF₄", "formula": "ZrF₄", "bonded_neighbours_Å": {"Zr1": "F5 1.90, F3 1.90, F2 1.90, F4 1.90"}, "bader_charges_e": {"Zr1": 2.75, "F5": -0.69}}]}, "notes_on_the_results": {"doubts": ["In the surface with 1 CH₃ on its Zr atom and 1 F fewer, 4 atoms that lay over 6 Å from the site have moved by over 0.9 Å, so its energy includes a wider rearrangement, and may depend on the cell.", "In the surface with 2 CH₃ on its Zr atom and 2 F fewer, 3 atoms that lay over 6 Å from the site have moved by over 0.9 Å, so its energy includes a wider rearrangement, and may depend on the cell."]}, "run_times": ["r²SCAN+rVV10 relaxation in our DFT code, with the learned potential PET-MAD choosing the steps, 48 runs (127 to 138 atoms): 41 to 325 s each on 16 vCPUs (AMD EPYC, AMD EPYC 9755, Intel Xeon, Intel Xeon 6975P-C).", "r²SCAN+rVV10 single point in our DFT code, with a search for lower electronic states, 48 runs (127 to 138 atoms): 79 to 580 s each on 16 vCPUs (AMD EPYC, AMD EPYC 9755, Intel Xeon).", "search for low forms with the learned potential PET-MAD and D3(BJ), 12 runs (127 to 138 atoms): 1,119 to 5,855 s each on 16 vCPUs (AMD EPYC, Intel Xeon).", "search for low forms with the learned potential PET-MAD and D3(BJ), 2 runs (132 atoms): 2,909 to 4,368 s each on 32 vCPUs (AMD EPYC, Intel Xeon).", "rev-vdW-DF2 single point in our DFT code, with a search for lower electronic states, 5 runs (127 to 138 atoms): 92 to 187 s each on 16 vCPUs (AMD EPYC 9755).", "RPBE single point in our DFT code, with a search for lower electronic states, 5 runs (127 to 138 atoms): 79 to 182 s each on 16 vCPUs (AMD EPYC 9755).", "HSE06-D3(BJ) single point in our DFT code, with a search for lower electronic states, 5 runs (127 to 138 atoms): 18 to 30 s each on one H100.", "ωB97M-V single point in our DFT code, with a search for lower electronic states, 5 runs (127 to 138 atoms): 46 to 68 s each on one H100.", "search for a molecule's low forms with the learned potential OrbMol-v2, 4 runs (2 to 11 atoms): 12 to 21 s each on 8 vCPUs (AMD EPYC, Intel Xeon).", "r²SCAN+rVV10 relaxation of a molecule in our DFT code, with the learned potential OrbMol-v2 choosing the steps, 4 runs (2 to 11 atoms): 12 to 46 s each on 16 vCPUs (AMD EPYC).", "r²SCAN+rVV10 single point of a molecule in our DFT code, with a search for lower electronic states, 4 runs (2 to 11 atoms): 32 to 101 s each on 8 vCPUs (AMD EPYC).", "rev-vdW-DF2 single point of a molecule in our DFT code, with a search for lower electronic states, 4 runs (2 to 11 atoms): 18 to 47 s each on 8 vCPUs (AMD EPYC).", "RPBE single point of a molecule in our DFT code, with a search for lower electronic states, 4 runs (2 to 11 atoms): 9 to 28 s each on 8 vCPUs (AMD EPYC).", "HSE06-D3(BJ) single point of a molecule in our DFT code, with a search for lower electronic states, 2 runs (2 to 5 atoms): 19 to 21 s each on 8 vCPUs (AMD EPYC).", "ωB97M-V single point of a molecule in our DFT code, with a search for lower electronic states, 2 runs (2 to 5 atoms): 66 to 72 s each on 8 vCPUs (AMD EPYC).", "HSE06-D3(BJ) single point of a molecule in our DFT code, with a search for lower electronic states, 2 runs (5 to 11 atoms): 12 to 14 s each on one H200.", "ωB97M-V single point of a molecule in our DFT code, with a search for lower electronic states (11 atoms): 16 s on one H100.", "ωB97M-V single point of a molecule in our DFT code, with a search for lower electronic states (5 atoms): 14 s on one H200."]}